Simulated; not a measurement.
{"subject": "Segregation of Si in place of Co to the coincidence interface of B20 CoSi(001) with Ti-terminated TiN(111)", "series": ["Guests in place of Co at the coincidence interface of B20 CoSi(001) with Ti-terminated TiN(111), in which the guest changes", "Si in place of Co at the interfaces of CoSi (B20), in which the other material or the faces that meet changes"], "method": "Plane-wave PAW r²SCAN, at a cutoff of 510 eV, with no spin–orbit coupling, zero-point energy or entropy. The periodic cell has 249 sites and one guest for every 1.15 nm² of the interface, 8.8 Å from its images. Its size is fixed, and its second interface, whose atoms are held, is 13.7 Å away across the CoSi. The learned potential PET-MAD proposed forms at the interface from 82 starts. r²SCAN relaxed 8 of those forms, mostly the likeliest to be lowest. The perfect crystal, in a cell of 128 sites, was searched likewise. A guest beside a vacancy wasn't tried, and a large one may lie lower there. Nor was it tried on the sites of the TiN or inside that, where it may lie lower. Relaxations ran to 0.015 eV/Å, looser than the program's default, on 3 k-points with a Gaussian smearing of 0.25 eV. Each energy is a single point on 22 k-points, at a smearing of 0.15 eV, with a search for lower electronic states, extrapolated to no smearing. In those the program solves a few k-points and interpolates to the rest, which isn't its default, and the search's trials take a coarser mesh. The other cells' meshes are about as dense. The other methods are such single points on r²SCAN's lowest structures, scaled to their own volume of CoSi: PBEsol (480 eV, lengths × 1.0007) and RPBE (480 eV, lengths × 1.0174). Neighbours are an element's atoms up to 1.25 times as far as its nearest. A segregation energy is a form's energy less that of the guest's lowest form in the perfect crystal, so a negative one means that the interface binds it. The perfect crystal's lowest form was also relaxed in r²SCAN in a cell of 432 sites. That changes its lowest energy by -0.35 eV in r²SCAN, and the segregation energies count from there. PBEsol and RPBE take r²SCAN's change. Whether the guest would dissolve or precipitate isn't tested.", "known_errors": "In our tests on 6 cases at interfaces, twice the area moved the lowest segregation energy by 0.04 eV on average (8% of the mean size, and at most 0.11 eV), and the change in the work of separation by 0.07 eV on average (8% of the mean size, and at most 0.18 eV). Harder searches on other potentials found a form over 0.05 eV lower, in the bulk or at the interface, in none of 20 random cases, and on the faces in 4 of 20. None of those tests had a compound wire or SiO2. ", "lab_check": "Too few measurements could be compared to pass or fail our segregation energies at interfaces. Against the only one, a loosely measured enthalpy at Al's interface with Al₂O₃, r²SCAN bound the guest too weakly, by 57% of the measured size.", "clean_interface": {"method": "r²SCAN", "surface_cells_of_wire_and_partner": [6, 15], "angle_between_their_shortest_lattice_vectors_deg": 0.0, "wire_strain_percent": 0, "partner_principal_strains_percent": [1.5, -2.4], "wire_thickness_A": 13.7, "partner_thickness_A": 9.4, "wire_atoms_in_a_full_layer": 24, "wire_atoms_added_at_the_interface": 0, "wires_outer_layers": [{"atoms": 24, "spacing_from_the_partners_first_layer_A": 2.4}], "pairs_across_the_interface": {"Co-N": {"shortest_A": 3.25}, "Co-Ti": {"shortest_A": 2.31, "within_3.43_A": {"pairs_per_nm2": 25.2, "mean_A": 2.88}}, "Si-N": {"shortest_A": 3.25}, "Si-Ti": {"shortest_A": 2.39, "within_3.25_A": {"pairs_per_nm2": 22.6, "mean_A": 2.79}}}, "work_of_separation_J_m2": 3.92, "work_of_parting_one_layer_within_the_wire_J_m2": 3.14, "doubts": ["Some of these results are doubtful; see the notes after them."], "found_by": "learned potentials' searches over translations and the number of the wire's formula units, with the lowest forms relaxed in r²SCAN. The orientation and termination were chosen, and the interface was kept sharp.", "notes_on_the_results": {"doubts": ["It has an electronic state 0.20 eV a cell below the one in which it was relaxed."]}}, "doubts": ["Some of these results are doubtful; see the notes after them."], "in_the_perfect_crystal": [{"form": "in place of Co", "r²SCAN": {"site_without_the_guest": {"neighbours": "7 Si at a mean 2.35 Å and 6 Co at a mean 2.70 Å", "Voronoi_volume_A3": 10.5}, "guest_to_neighbours_A": {"Si": [2.43, 2.48, 2.48, 2.48, 2.55, 2.55, 2.55], "Co": [2.52, 2.52, 2.52, 2.6, 2.6, 2.6]}, "guest_Voronoi_volume_A3": 11.2, "largest_move_of_the_host_A": 0.18, "guest_Bader_charge_e": 0.26}}], "at_the_interface": [{"form": "in place of Co, 1.0 Å from the plane", "such_places_per_nm2": 0.87, "r²SCAN": {"site_without_the_guest": {"neighbours": "5 Si at a mean 2.33 Å, 2 Ti at a mean 2.61 Å and 3 Co at a mean 2.64 Å", "Voronoi_volume_A3": 11.6}, "guest_to_neighbours_A": {"Si": [2.3, 2.48, 2.5, 2.55, 2.73], "Co": [2.35, 2.47, 2.56], "Ti": [2.48, 2.75, 2.94]}, "guest_Voronoi_volume_A3": 12.2, "largest_move_of_the_host_A": 0.27, "guest_Bader_charge_e": -0.34, "segregation_energy_eV": -1.69}}, {"form": "in place of Co, 0.9 Å from the plane (the roomiest site)", "such_places_per_nm2": 0.87, "r²SCAN": {"site_without_the_guest": {"neighbours": "6 Si at a mean 2.40 Å, 5 Co at a mean 2.75 Å and 3 Ti at a mean 3.26 Å", "Voronoi_volume_A3": 12.3}, "guest_off_that_site_A": 0.79, "guest_to_neighbours_A": {"Co": [2.31, 2.34], "Si": [2.4, 2.51, 2.55, 2.84, 2.89], "Ti": [2.49, 2.68, 2.77]}, "guest_Voronoi_volume_A3": 13.2, "largest_move_of_the_host_A": 0.45, "guest_Bader_charge_e": -0.28, "segregation_energy_eV": -1.64}}, {"form": "in place of Co, 0.9 Å from the plane", "such_places_per_nm2": 0.87, "r²SCAN": {"site_without_the_guest": {"neighbours": "6 Si at a mean 2.37 Å, 5 Co at a mean 2.68 Å and 2 Ti at a mean 3.25 Å", "Voronoi_volume_A3": 11.7}, "guest_off_that_site_A": 0.95, "guest_to_neighbours_A": {"Co": [2.25, 2.28], "Si": [2.42, 2.46, 2.63, 2.66, 2.86], "Ti": [2.47, 2.61]}, "guest_Voronoi_volume_A3": 13.1, "largest_move_of_the_host_A": 0.33, "guest_Bader_charge_e": -0.13, "segregation_energy_eV": -1.55}}, {"form": "in place of Co, 0.9 Å from the plane", "such_places_per_nm2": 0.87, "r²SCAN": {"site_without_the_guest": {"neighbours": "5 Si at a mean 2.38 Å, 2 Ti at a mean 2.49 Å and 3 Co at a mean 2.69 Å", "Voronoi_volume_A3": 11.7}, "guest_off_that_site_A": 0.32, "guest_to_neighbours_A": {"Si": [2.3, 2.48, 2.52, 2.62, 2.86], "Co": [2.38, 2.41, 2.73], "Ti": [2.5, 2.64, 2.94]}, "guest_Voronoi_volume_A3": 12.5, "largest_move_of_the_host_A": 0.28, "guest_Bader_charge_e": -0.45, "segregation_energy_eV": -1.54}}, {"form": "off its site, 1.1 Å from the plane, with one Co site left empty 2.6 Å away", "such_places_per_nm2": 0.87, "r²SCAN": {"site_without_the_guest": {"neighbours": "5 Si at a mean 2.33 Å, 2 Ti at a mean 2.62 Å and 3 Co at a mean 2.66 Å", "Voronoi_volume_A3": 11.6}, "guest_off_that_site_A": 2.58, "guest_to_neighbours_A": {"Co": [2.17, 2.2, 2.36, 2.6], "Si": [2.36, 2.37, 2.67, 2.8], "Ti": [2.38]}, "guest_Voronoi_volume_A3": 11.8, "largest_move_of_the_host_A": 2.08, "guest_Bader_charge_e": 0.18, "segregation_energy_eV": -1.52}}, {"form": "in place of Co, 0.9 Å from the plane", "such_places_per_nm2": 0.87, "r²SCAN": {"site_without_the_guest": {"neighbours": "5 Si at a mean 2.35 Å, 3 Ti at a mean 2.68 Å and 3 Co at a mean 2.72 Å", "Voronoi_volume_A3": 11.6}, "guest_to_neighbours_A": {"Si": [2.36, 2.44, 2.51, 2.53, 2.78], "Co": [2.41, 2.41, 2.57], "Ti": [2.53, 2.62, 2.99]}, "guest_Voronoi_volume_A3": 12.2, "largest_move_of_the_host_A": 0.36, "guest_Bader_charge_e": -0.43, "segregation_energy_eV": -1.42}}, {"form": "in place of Co, 3.2 Å from the plane (the tightest site)", "such_places_per_nm2": 0.87, "r²SCAN": {"site_without_the_guest": {"neighbours": "7 Si at a mean 2.33 Å and 6 Co at a mean 2.68 Å", "Voronoi_volume_A3": 10.3}, "guest_to_neighbours_A": {"Co": [2.43, 2.44, 2.54, 2.55, 2.68, 2.71], "Si": [2.44, 2.44, 2.46, 2.47, 2.51, 2.54, 2.58]}, "guest_Voronoi_volume_A3": 11.0, "largest_move_of_the_host_A": 0.23, "guest_Bader_charge_e": 0.18, "segregation_energy_eV": -0.19}}], "lowest_form": {"segregation_energy_eV": {"r²SCAN": -1.69, "PBEsol": -1.74, "RPBE": -1.63}, "agreement": "The methods agree on the sign. In r²SCAN, PBEsol and RPBE the interface binds the guest. They span 0.11 eV, or 6% of the largest."}, "cohesion": {"method": "The cell is parted between its two materials by 13 Å of vacuum, with a dipole correction, and relaxed. The change in the work of separation is the guest's energy on the faces less that in its lowest form at the interface (Rice and Wang's measure), so a positive one strengthens it and a negative one embrittles it. This is ideal brittle parting, with no plasticity, and it matters only as far as the guest gathers there. r²SCAN relaxed 3 of the potential's forms on the faces. The two materials stay joined at the cell's second interface.", "lab_check": "This sort missed its lab check, of the sign of a guest's effect on adhesion. With the guest in the lowest form that counted on either face, r²SCAN (in some cases r²SCAN+rVV10) had the right sign in 12 of 13 cases where it lowers a measured adhesion, and in 6 of 11 where it raises one (3 of 11 before we found values on oxides' faces unsound, and stopped counting them). With the guest kept on the wire's face those were 9 of 13 and 9 of 11. Most of the measurements are loose, and a bare face can be far more reactive than a real one.", "doubts": ["Some of these results are doubtful; see the notes after them."], "with_the_guest_on_the_face_of_the_wire": {"form": "in place of Co, in the outermost plane of the face of CoSi", "r²SCAN": {"site_without_the_guest": {"neighbours": "5 Si at a mean 2.30 Å and 3 Co at a mean 2.67 Å"}, "guest_to_neighbours_A": {"Si": [2.36, 2.43, 2.47, 2.58, 2.71], "Co": [2.5, 2.55, 2.73]}, "largest_move_of_the_host_A": 0.23, "guest_Bader_charge_e": -0.12, "change_in_work_function_eV": -0.07, "segregation_energy_eV": -2.14}, "change_in_work_of_separation_eV_per_guest": {"r²SCAN": -0.45, "PBEsol": -0.6, "RPBE": -0.48}, "at_this_coverage": {"r²SCAN": {"J_m2": -0.06, "percent_of_the_clean_work": -1.6}}, "agreement": "The methods agree on the sign. In r²SCAN, PBEsol and RPBE it lowers the work of this parting, which isn't the easiest. They span 0.15 eV, or 25% of the largest."}, "with_the_guest_on_the_face_of_the_other_material": {"form": "1.9 Å beyond the outermost plane of the face of TiN, with one Co site left empty on the other face", "r²SCAN": {"site_without_the_guest": {"neighbours": "5 Si at a mean 2.30 Å and 3 Co at a mean 2.67 Å"}, "guest_to_neighbours_A": {"Ti": [2.5, 2.53, 2.53], "N": [3.44, 3.45, 3.52]}, "largest_move_of_the_host_A": 0.17, "guest_Bader_charge_e": -1.16, "change_in_work_function_eV": 0.13, "segregation_energy_eV": -2.3}, "change_in_work_of_separation_eV_per_guest": {"r²SCAN": -0.61, "PBEsol": -0.57, "RPBE": -0.62}, "at_this_coverage": {"r²SCAN": {"J_m2": -0.08, "percent_of_the_clean_work": -2.2}}, "agreement": "The methods agree on the sign. In r²SCAN, PBEsol and RPBE it lowers the work of separation of the interface. They span 0.05 eV, or 8% of the largest."}, "notes_on_the_results": {"doubts": ["In r²SCAN, PBEsol and RPBE, on the faces, the cell without the guest is magnetic, and the guest can change its moments.", "The clean CoSi parts more easily within itself, so this isn't where the joint would break, and its own atoms may also gain by staying on the other face."]}}, "structure": {"about": "The lowest form at the interface, relaxed in r²SCAN, in Å, from the guest outwards. The interface is normal to z.", "cell": [[8.764, 0.0, 0.0], [-4.382, 13.147, 0.0], [-0.73, 0.115, 23.059]], "atoms": "Si 0.00 0.00 0.00; Si 2.12 0.26 -0.85; Co 0.96 -1.94 -0.94; Co -1.17 -0.92 -1.96; Ti -0.95 0.80 2.14; Si -2.46 0.16 -0.26; Si -1.14 -2.22 -0.04; Si -0.28 1.17 -2.25; Co 1.02 2.23 -0.72; Si -1.10 2.50 0.10; Ti 0.53 -1.85 1.96; Ti 2.01 0.81 1.99; N 0.55 -0.11 3.25; Si 1.09 -1.09 -3.02; Ti -2.39 -1.80 2.10; Si 3.06 -2.02 -0.13; Co 1.98 1.15 -3.01; Co -3.31 -2.04 -0.76; Si -0.29 -3.30 -2.20; Ti 0.56 3.35 2.12; Si 3.32 2.24 0.12; Co -2.42 1.14 -3.00; N -2.39 -0.10 3.28; Co -1.14 3.34 -2.03; Co -3.29 2.32 -0.69; Co 3.27 -1.09 -2.20; Co 4.11 0.00 0.05; Co -0.10 -4.19 -0.01; N -0.91 2.53 3.32; Co -0.25 0.21 -4.29; N -0.91 -2.73 3.22; Ti -3.85 0.83 2.10; Si 1.10 3.31 -2.85; Si -3.26 -1.09 -2.92; Ti 3.53 -1.84 2.21; N 2.00 2.49 3.30; Si 1.91 -4.11 -0.82; Ti -0.90 -1.01 4.43; Ti -2.37 3.42 2.10; N 2.02 -2.76 3.16; Co -0.31 4.69 0.18; N 3.46 -0.06 3.25; Ti 0.56 1.62 4.48; Co 1.96 -3.24 -3.06; Si -1.12 -1.92 -4.35; Si -2.49 -4.21 -0.34; Si 1.92 4.51 -0.28; Ti 2.00 -1.01 4.42; Co 3.20 3.31 -1.96; Co -2.40 -3.23 -3.02; Si -1.13 2.49 -4.29; Ti -0.94 -4.53 2.14; Si -4.60 1.07 -2.12; Si -2.47 4.65 -0.52; Ti -2.38 1.64 4.49; Ti 2.04 -4.53 1.98; Si -3.30 3.29 -2.83; Si 1.91 0.27 -5.15; N -3.84 2.54 3.30; Co 1.02 -1.97 -5.22; Co 3.99 -4.07 0.02; Si -2.49 0.27 -5.14; Si 4.14 -3.28 -2.19; Ti 0.58 -3.62 4.40; Co 1.02 2.41 -5.14; Si 3.29 -1.94 -4.38; N -0.91 0.75 5.73; Si -0.26 5.49 -2.05; Ti 3.47 1.62 4.49; Co -1.19 -5.42 -2.03; Si 3.28 2.47 -4.27; Ti -3.83 -1.00 4.46; Co 4.15 0.22 -4.28; Co -0.25 -4.17 -4.30; N 0.56 -1.88 5.68; N 2.01 0.74 5.72; N 0.58 5.09 3.34; Ti -2.37 -3.62 4.47; Co -0.24 4.61 -4.21; Ti -0.92 4.24 4.52; N 0.56 -5.38 3.21; Si 1.06 -5.49 -2.94; Si -1.05 -6.31 0.10; Ti -0.87 5.95 2.25; N -2.36 -1.87 5.70; Co -4.60 4.54 0.17; Co -3.34 -1.97 -5.21; Co 1.02 -6.38 -0.83; N -2.37 5.14 3.27; Ti 2.01 4.27 4.54; N 4.96 -2.80 3.23; Co 1.96 5.53 -2.93; Ti 2.01 5.92 2.07; Si -0.29 1.09 -6.50; Co -3.36 2.42 -5.14; Co -1.17 -1.06 -6.49; Co 3.25 -5.44 -2.11; N 0.56 3.36 5.76; Co -2.41 5.52 -2.95; Ti -5.30 3.44 2.27; Ti 3.48 -3.66 4.44; N -2.37 -5.43 3.28; Si 1.89 -4.11 -5.17; N 3.47 -1.88 5.69; N -3.83 0.75 5.74; Si 3.15 -6.22 0.02; Ti 0.56 -0.13 6.96; Si -2.48 -4.11 -5.15; Ti 4.96 -4.56 2.12; N -2.36 3.37 5.77; Si 1.90 4.66 -5.07; N 3.48 -5.39 3.27; Ti -3.80 4.27 4.51; Co 4.16 -4.18 -4.30; N -0.89 -4.50 5.70; Co -1.18 3.34 -6.41; Co 3.21 -1.06 -6.49; Si -2.50 4.66 -5.08; Si -0.30 -3.29 -6.55; Ti -2.35 -0.13 6.97; Ti -3.83 6.01 2.07; Si -4.70 5.45 -2.05; Ti -0.90 -2.77 6.90; Ti -0.91 2.50 7.03; Si 1.08 -1.11 -7.36; N 2.02 -4.51 5.69; Co 1.94 1.14 -7.35; Si -1.13 -6.31 -4.29; Ti 2.03 2.49 7.02; Ti -0.90 -6.26 4.47; Ti 2.04 -2.78 6.94; Si 4.09 1.09 -6.50; Co -4.63 4.60 -4.20; Ti 3.47 -0.14 6.98; Co -2.45 1.12 -7.34; Co 3.22 3.34 -6.41; Ti 2.01 -6.25 4.49; Si 1.08 3.30 -7.25; N -5.28 5.18 3.32; Si -3.31 -1.11 -7.36; Co 1.02 -6.35 -5.16; N -0.91 -1.01 8.14; Si 5.47 -5.48 -2.87; Si 3.27 -6.31 -4.31; Co 1.94 -3.24 -7.42; N -0.91 6.00 5.76; N 0.56 1.56 8.21; Ti -3.82 2.51 7.03; Si 4.09 -3.29 -6.55; Co 5.42 -6.38 -0.62; Co -2.44 -3.24 -7.41; N 2.02 -1.06 8.16; Si -0.30 5.49 -6.45; N -5.28 3.37 5.77; Co -1.17 -5.43 -6.46; N 2.03 6.01 5.75; Si -3.32 3.29 -7.27; Co -0.24 0.21 -8.65; N -2.35 1.61 8.22; Ti 0.56 5.14 7.02; N 4.94 -4.51 5.70; Ti 0.57 -5.39 6.96; N 0.57 -3.68 8.13; Ti 4.93 -2.75 6.95; Si -1.13 2.45 -8.60; Ti -2.34 5.11 7.05; Co 3.21 -5.43 -6.46; N -3.82 -1.05 8.13; Si -1.12 -1.93 -8.79; N 3.47 1.60 8.22; Ti -2.34 -5.39 6.95; N -3.81 6.00 5.75; Ti 4.96 -6.27 4.50; N -2.33 -3.61 8.11; Si 1.05 -5.47 -7.34; N -0.89 4.25 8.28; Co 1.95 5.54 -7.32; Ti 0.55 -1.95 9.19; Ti 3.48 -5.40 6.97; N 2.06 4.29 8.22; Co -2.45 5.54 -7.31; Ti -0.90 0.69 9.45; Si 3.25 -1.93 -8.79; Co 4.13 0.22 -8.65; Si 3.25 2.47 -8.69; Ti 1.99 0.65 9.38; N 3.48 -3.65 8.18; Co -0.25 -4.17 -8.69; Si -4.69 5.48 -6.47; Si 1.91 0.30 -9.52; Co -0.24 4.61 -8.55; Co 1.02 2.43 -9.44; Co 5.42 -6.34 -5.16; Ti -2.36 -1.87 9.35; Si -2.49 0.28 -9.51; Ti 0.63 3.33 9.25; Co 1.00 -1.96 -9.65; N -3.82 4.22 8.24; Ti -3.82 0.68 9.28; Ti -5.28 5.11 6.98; Ti 3.49 -1.92 9.36; N -0.90 -6.22 8.16; Ti -2.36 3.38 9.49; Co -3.40 2.39 -9.48; Co -3.37 -1.97 -9.61; Ti -0.89 -4.43 9.37; Co 4.15 -4.16 -8.67; N 2.03 -6.27 8.23; Si 1.85 -4.09 -9.56; Ti 2.03 -4.52 9.39; Si 5.46 -5.47 -7.32; Si 1.92 4.65 -9.43; Si -2.47 -4.11 -9.58; Co -4.64 4.61 -8.58; Si -2.53 4.67 -9.40; Si -1.12 -6.30 -8.76; Si -0.29 1.17 -10.91; Co -1.16 -0.97 -10.91; Si 3.24 -6.29 -8.68; Co -1.21 3.36 -10.62; Ti -0.87 6.02 9.46; Ti -5.30 3.32 9.39; Ti 2.04 6.05 9.32; Ti 4.98 -4.45 9.21; Si 0.34 -0.74 11.35; N 4.95 -6.26 8.18; Co 3.23 -0.97 -10.92; Co 1.17 1.48 11.40; Co 0.97 -6.38 -9.60; Ti -3.85 6.03 9.30; Co 1.21 -3.06 11.27; Si -0.30 -3.16 -11.32; Co 3.22 3.40 -10.84; Co -3.13 1.39 11.41; Si 4.11 1.18 -11.12; Si 0.85 3.39 -11.48; Si -4.03 -0.87 11.36; Si -0.31 5.48 -10.80; Co -3.27 -3.17 11.27; Si 4.07 -3.28 -11.11; Co -1.18 -5.41 -11.02; Si -3.28 3.40 -11.51; Co 3.18 -5.41 -10.79; Si 0.39 -5.38 11.34; Co 5.43 -6.34 -9.51; Co 1.06 5.57 11.42; Co -3.06 5.61 11.44; Si -4.67 5.51 -11.33; Si 4.58 -5.43 11.42"}, "notes_on_the_results": {"doubts": ["r²SCAN gives CoSi moments here that are probably that functional's error, and which have moved its values at such interfaces by up to about 30%. So the other methods are the better guide.", "In r²SCAN, at the interface, the cell without the guest is magnetic, which may be an artefact."]}, "run_times": ["relaxations with the learned potential PET-MAD, which propose the guest's sites, 3 runs (128 to 249 atoms): 69 to 1,185 s each on 16 vCPUs (AMD EPYC).", "r²SCAN relaxation, 3 runs (128 atoms): 76 to 137 s each on 8 vCPUs (AMD EPYC).", "r²SCAN single point, with a search for lower electronic states, in the DFT code, 9 runs (128 to 249 atoms): 32 to 314 s each on one H200.", "PBEsol stresses of the perfect crystal, for its lattice, in the DFT code (8 atoms): 11 s on 16 vCPUs (AMD EPYC).", "PBEsol single point, with a search for lower electronic states, in the DFT code, 5 runs (128 to 249 atoms): 20 to 77 s each on one H200.", "RPBE stresses of the perfect crystal, for its lattice, in the DFT code (8 atoms): 11 s on 16 vCPUs (AMD EPYC).", "RPBE single point, with a search for lower electronic states, in the DFT code, 5 runs (128 to 249 atoms): 26 to 80 s each on one H200.", "RPBE single point, with a search for lower electronic states, in the DFT code, 2 runs (128 to 249 atoms): 24 to 84 s each on one H100.", "r²SCAN relaxation, 9 runs (249 atoms): 16 to 66 s each on one H200.", "r²SCAN relaxation, 8 runs (249 to 432 atoms): 15 to 66 s each on one H100.", "r²SCAN single point, with a search for lower electronic states, in the DFT code, 8 runs (128 to 432 atoms): 41 to 238 s each on one H100.", "PBEsol single point, with a search for lower electronic states, in the DFT code, 2 runs (249 atoms): 50 to 88 s each on one H100.", "r²SCAN relaxation, in which at least one calculation stopped for want of memory: 611 s on 16 vCPUs (AMD EPYC)."]}